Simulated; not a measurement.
{"material": "amorphous Ta₀.₈Si₀.₂O₂.₄ on 4H-SiC", "family": "amorphous insulators on GaN and silicon carbide", "design": {"channel": "4H-SiC", "host": "Ta", "guest": "Si", "share": 0.2, "nitrogen": 0}, "what": "one periodic stack of amorphous Ta₀.₈Si₀.₂O₂.₄ and 4H-SiC(0001), with two interfaces", "formula": "Ta24C120H24O84Si126", "method": "Quenched from the melt with the learned potential PET-MAD, and partly relaxed in r²SCAN with the channel's inner planes held. The barriers use this stack's line-up, HSE06 edges for the channel, and dielectric-dependent PBE0 edges for the vibrating glass. The channel is two mirrored halves, whose backs are capped with hydrogen and face each other across a gap.", "check_against_measurements": {"summary": "Barriers for holes were compared with 18 photoemission values from three groups, mostly of simple oxides on GaN. A change of insulator within one group's values was 0.63 eV off, against 1.03 eV for predicting no change, but among the metal oxides alone it was hardly better than predicting no change. Barriers for electrons failed the same check (1.6 eV off, no better than no change), and oxynitrides, the interface's own dipole and the other properties are unchecked.", "properties": {"barrier for holes": {"bar": "missed, with an error in a change of 0.63 eV, where 0.5 was allowed and predicting no change gives 1.03", "least_change_taken_as_resolved": "0.65 eV"}}, "failed": {"barrier for electrons": "an error in a change of 1.63 eV, against a bar of 0.50 and 1.60 for predicting no change"}}, "known_limit": "Against 12 measured cases on GaN and SiC, ten of this method's conduction edges were within about 0.8 eV, as often high as low. MgO's was about 3 eV too low, and that of an oxide of Al and Ti 1.5 eV too high. So a change in the barrier for electrons between insulators was no better than predicting none.", "caveats": ["By our own rule, a cell is partly crystallised if its cations' strongest Bragg peak is over half a perfect crystal's. Glassy ones have 0.15 to 0.4 of it, and some lie between.", "The hybrid's gaps of these glasses can miss those of real films by about 2 eV either way. Silica's is 9.9 eV against a measured 8.9 (Afanas'ev and Stesmans, 2000), and MgO's barriers on GaN are 2.3 eV for holes and 0.1 for electrons, against a measured 1.2 and 2.8 (Supardan and colleagues, 2019)."], "quench_ps": 13.8, "partly_crystallised": false, "strongest_bragg_peak_of_the_cations": 0.302, "barriers_ev": {"electrons": 0.253, "holes": 2.664}, "r2scan_gap_at_one_k_point_ev": 2.437, "largest_force_left_ev_angstrom": 0.043, "structure_from_learned_potential": {"lattice_angstrom": [[9.228, 5.328, 0.0], [-9.228, 5.328, 0.0], [0.0, 0.0, 46.522]], "sites_fractional": [["Si", 0.9951, 0.4999, 0.5906], ["Si", 0.167, 0.834, 0.5879], ["Si", 0.0021, 0.0008, 0.5886], ["Si", 0.1727, 0.3377, 0.5906], ["Si", 0.3355, 0.6671, 0.5901], ["Si", 0.332, 0.1648, 0.5895], ["Si", 0.5008, 0.5034, 0.5892], ["Si", 0.6679, 0.8362, 0.5874], ["Si", 0.5018, 0.0036, 0.5899], ["Si", 0.67, 0.3393, 0.589], ["Si", 0.8327, 0.6655, 0.5871], ["Si", 0.8285, 0.1658, 0.5919], ["C", 0.1665, 0.6652, 0.577], ["C", 0.3351, 0.001, 0.5752], ["C", 0.168, 0.1696, 0.5758], ["C", 0.3348, 0.5021, 0.5753], ["C", 0.4996, 0.8353, 0.576], ["C", 0.4987, 0.3341, 0.5768], ["C", 0.6662, 0.6676, 0.5746], ["C", 0.8357, 0.0039, 0.5762], ["C", 0.6675, 0.1697, 0.5759], ["C", 0.8348, 0.5016, 0.5741], ["C", 0.9996, 0.8334, 0.5746], ["C", 0.0002, 0.3331, 0.5784], ["Si", 0.1664, 0.6659, 0.5356], ["Si", 0.3341, 0.0005, 0.535], ["Si", 0.167, 0.1676, 0.5352], ["Si", 0.3335, 0.5002, 0.5351], ["Si", 0.4994, 0.8335, 0.5352], ["Si", 0.4994, 0.3332, 0.5355], ["Si", 0.6662, 0.6665, 0.5345], ["Si", 0.8341, 0.0014, 0.5353], ["Si", 0.667, 0.1672, 0.5354], ["Si", 0.8339, 0.5001, 0.5345], ["Si", 0.9998, 0.8333, 0.5345], ["Si", 0.9997, 0.3329, 0.5363], ["C", 0.1667, 0.5, 0.5215], ["C", 0.3333, 0.8333, 0.5215], ["C", 0.1667, 1.0, 0.5215], ["C", 0.3333, 0.3333, 0.5215], ["C", 0.5, 0.6667, 0.5215], ["C", 0.5, 0.1667, 0.5215], ["C", 0.6667, 0.5, 0.5215], ["C", 0.8333, 0.8333, 0.5215], ["C", 0.6667, 1.0, 0.5215], ["C", 0.8333, 0.3333, 0.5215], ["C", 0.0, 0.6667, 0.5215], ["C", 0.0, 0.1667, 0.5215], ["Si", 0.1667, 0.5, 0.4808], ["Si", 0.3333, 0.8333, 0.4808], ["Si", 0.1667, 1.0, 0.4808], ["Si", 0.3333, 0.3333, 0.4808], ["Si", 0.5, 0.6667, 0.4808], ["Si", 0.5, 0.1667, 0.4808], ["Si", 0.6667, 0.5, 0.4808], ["Si", 0.8333, 0.8333, 0.4808], ["Si", 0.6667, 1.0, 0.4808], ["Si", 0.8333, 0.3333, 0.4808], ["Si", 0.0, 0.6667, 0.4808], ["Si", 0.0, 0.1667, 0.4808], ["C", 0.1667, 0.6667, 0.4673], ["C", 0.3333, 0.0, 0.4673], ["C", 0.1667, 0.1667, 0.4673], ["C", 0.3333, 0.5, 0.4673], ["C", 0.5, 0.8333, 0.4673], ["C", 0.5, 0.3333, 0.4673], ["C", 0.6667, 0.6667, 0.4673], ["C", 0.8333, 0.0, 0.4673], ["C", 0.6667, 0.1667, 0.4673], ["C", 0.8333, 0.5, 0.4673], ["C", 0.0, 0.8333, 0.4673], ["C", 0.0, 0.3333, 0.4673], ["Si", 0.1667, 0.6667, 0.4267], ["Si", 0.3333, 0.0, 0.4267], ["Si", 0.1667, 0.1667, 0.4267], ["Si", 0.3333, 0.5, 0.4267], ["Si", 0.5, 0.8333, 0.4267], ["Si", 0.5, 0.3333, 0.4267], ["Si", 0.6667, 0.6667, 0.4267], ["Si", 0.8333, 0.0, 0.4267], ["Si", 0.6667, 0.1667, 0.4267], ["Si", 0.8333, 0.5, 0.4267], ["Si", 0.0, 0.8333, 0.4267], ["Si", 0.0, 0.3333, 0.4267], ["C", 1.0, 0.5, 0.4133], ["C", 0.1667, 0.8333, 0.4133], ["C", 0.0, 0.0, 0.4133], ["C", 0.1667, 0.3333, 0.4133], ["C", 0.3333, 0.6667, 0.4133], ["C", 0.3333, 0.1667, 0.4133], ["C", 0.5, 0.5, 0.4133], ["C", 0.6667, 0.8333, 0.4133], ["C", 0.5, 1.0, 0.4133], ["C", 0.6667, 0.3333, 0.4133], ["C", 0.8333, 0.6667, 0.4133], ["C", 0.8333, 0.1667, 0.4133], ["Si", 1.0, 0.5, 0.3726], ["Si", 0.1667, 0.8333, 0.3726], ["Si", 0.0, 0.0, 0.3726], ["Si", 0.1667, 0.3333, 0.3726], ["Si", 0.3333, 0.6667, 0.3726], ["Si", 0.3333, 0.1667, 0.3726], ["Si", 0.5, 0.5, 0.3726], ["Si", 0.6667, 0.8333, 0.3726], ["Si", 0.5, 1.0, 0.3726], ["Si", 0.6667, 0.3333, 0.3726], ["Si", 0.8333, 0.6667, 0.3726], ["Si", 0.8333, 0.1667, 0.3726], ["C", 0.1667, 0.6667, 0.359], ["C", 0.3333, 0.0, 0.359], ["C", 0.1667, 0.1667, 0.359], ["C", 0.3333, 0.5, 0.359], ["C", 0.5, 0.8333, 0.359], ["C", 0.5, 0.3333, 0.359], ["C", 0.6667, 0.6667, 0.359], ["C", 0.8333, 0.0, 0.359], ["C", 0.6667, 0.1667, 0.359], ["C", 0.8333, 0.5, 0.359], ["C", 0.0, 0.8333, 0.359], ["C", 0.0, 0.3333, 0.359], ["H", 0.1667, 0.6667, 0.336], ["H", 0.3333, 0.0, 0.336], ["H", 0.1667, 0.1667, 0.336], ["H", 0.3333, 0.5, 0.336], ["H", 0.5, 0.8333, 0.336], ["H", 0.5, 0.3333, 0.336], ["H", 0.6667, 0.6667, 0.336], ["H", 0.8333, 0.0, 0.336], ["H", 0.6667, 0.1667, 0.336], ["H", 0.8333, 0.5, 0.336], ["H", 0.0, 0.8333, 0.336], ["H", 0.0, 0.3333, 0.336], ["Si", 0.0065, 0.5042, 0.0011], ["Si", 0.1657, 0.8347, 0.0008], ["Si", 0.0019, 0.0022, 0.9995], ["Si", 0.1624, 0.3325, 0.9998], ["Si", 0.334, 0.6736, 0.0012], ["Si", 0.3323, 0.1707, 0.0003], ["Si", 0.5, 0.5054, 0.9976], ["Si", 0.6615, 0.8429, 0.9976], ["Si", 0.4976, 0.0034, 0.0028], ["Si", 0.6658, 0.3329, 0.9976], ["Si", 0.8362, 0.6733, 0.999], ["Si", 0.8354, 0.1736, 0.9994], ["C", 0.1676, 0.6711, 0.015], ["C", 0.3301, 0.0035, 0.0141], ["C", 0.1655, 0.1691, 0.0138], ["C", 0.3318, 0.5016, 0.0121], ["C", 0.4994, 0.8368, 0.015], ["C", 0.5017, 0.3384, 0.012], ["C", 0.6663, 0.6731, 0.0111], ["C", 0.834, 0.004, 0.0117], ["C", 0.6684, 0.1705, 0.0136], ["C", 0.8339, 0.5024, 0.0115], ["C", 0.0004, 0.8367, 0.0139], ["C", 0.0003, 0.3355, 0.0143], ["Si", 0.1668, 0.6675, 0.0547], ["Si", 0.3323, 0.0005, 0.0544], ["Si", 0.1662, 0.1669, 0.0541], ["Si", 0.3331, 0.4999, 0.0535], ["Si", 0.5003, 0.8336, 0.0546], ["Si", 0.5007, 0.3347, 0.0533], ["Si", 0.6664, 0.668, 0.0529], ["Si", 0.8332, 0.0004, 0.0533], ["Si", 0.6676, 0.168, 0.054], ["Si", 0.833, 0.5002, 0.0532], ["Si", 1.0, 0.834, 0.0542], ["Si", 0.0, 0.3334, 0.0544], ["C", 0.1667, 0.5, 0.0675], ["C", 0.3333, 0.8333, 0.0675], ["C", 0.1667, 1.0, 0.0675], ["C", 0.3333, 0.3333, 0.0675], ["C", 0.5, 0.6667, 0.0675], ["C", 0.5, 0.1667, 0.0675], ["C", 0.6667, 0.5, 0.0675], ["C", 0.8333, 0.8333, 0.0675], ["C", 0.6667, 1.0, 0.0675], ["C", 0.8333, 0.3333, 0.0675], ["C", 0.0, 0.6667, 0.0675], ["C", 0.0, 0.1667, 0.0675], ["Si", 0.1667, 0.5, 0.1082], ["Si", 0.3333, 0.8333, 0.1082], ["Si", 0.1667, 1.0, 0.1082], ["Si", 0.3333, 0.3333, 0.1082], ["Si", 0.5, 0.6667, 0.1082], ["Si", 0.5, 0.1667, 0.1082], ["Si", 0.6667, 0.5, 0.1082], ["Si", 0.8333, 0.8333, 0.1082], ["Si", 0.6667, 1.0, 0.1082], ["Si", 0.8333, 0.3333, 0.1082], ["Si", 0.0, 0.6667, 0.1082], ["Si", 0.0, 0.1667, 0.1082], ["C", 0.1667, 0.6667, 0.1218], ["C", 0.3333, 0.0, 0.1218], ["C", 0.1667, 0.1667, 0.1218], ["C", 0.3333, 0.5, 0.1218], ["C", 0.5, 0.8333, 0.1218], ["C", 0.5, 0.3333, 0.1218], ["C", 0.6667, 0.6667, 0.1218], ["C", 0.8333, 0.0, 0.1218], ["C", 0.6667, 0.1667, 0.1218], ["C", 0.8333, 0.5, 0.1218], ["C", 0.0, 0.8333, 0.1218], ["C", 0.0, 0.3333, 0.1218], ["Si", 0.1667, 0.6667, 0.1624], ["Si", 0.3333, 0.0, 0.1624], ["Si", 0.1667, 0.1667, 0.1624], ["Si", 0.3333, 0.5, 0.1624], ["Si", 0.5, 0.8333, 0.1624], ["Si", 0.5, 0.3333, 0.1624], ["Si", 0.6667, 0.6667, 0.1624], ["Si", 0.8333, 0.0, 0.1624], ["Si", 0.6667, 0.1667, 0.1624], ["Si", 0.8333, 0.5, 0.1624], ["Si", 0.0, 0.8333, 0.1624], ["Si", 0.0, 0.3333, 0.1624], ["C", 1.0, 0.5, 0.1758], ["C", 0.1667, 0.8333, 0.1758], ["C", 0.0, 0.0, 0.1758], ["C", 0.1667, 0.3333, 0.1758], ["C", 0.3333, 0.6667, 0.1758], ["C", 0.3333, 0.1667, 0.1758], ["C", 0.5, 0.5, 0.1758], ["C", 0.6667, 0.8333, 0.1758], ["C", 0.5, 1.0, 0.1758], ["C", 0.6667, 0.3333, 0.1758], ["C", 0.8333, 0.6667, 0.1758], ["C", 0.8333, 0.1667, 0.1758], ["Si", 1.0, 0.5, 0.2165], ["Si", 0.1667, 0.8333, 0.2165], ["Si", 0.0, 0.0, 0.2165], ["Si", 0.1667, 0.3333, 0.2165], ["Si", 0.3333, 0.6667, 0.2165], ["Si", 0.3333, 0.1667, 0.2165], ["Si", 0.5, 0.5, 0.2165], ["Si", 0.6667, 0.8333, 0.2165], ["Si", 0.5, 1.0, 0.2165], ["Si", 0.6667, 0.3333, 0.2165], ["Si", 0.8333, 0.6667, 0.2165], ["Si", 0.8333, 0.1667, 0.2165], ["C", 0.1667, 0.6667, 0.23], ["C", 0.3333, 0.0, 0.23], ["C", 0.1667, 0.1667, 0.23], ["C", 0.3333, 0.5, 0.23], ["C", 0.5, 0.8333, 0.23], ["C", 0.5, 0.3333, 0.23], ["C", 0.6667, 0.6667, 0.23], ["C", 0.8333, 0.0, 0.23], ["C", 0.6667, 0.1667, 0.23], ["C", 0.8333, 0.5, 0.23], ["C", 0.0, 0.8333, 0.23], ["C", 0.0, 0.3333, 0.23], ["H", 0.1667, 0.6667, 0.253], ["H", 0.3333, 0.0, 0.253], ["H", 0.1667, 0.1667, 0.253], ["H", 0.3333, 0.5, 0.253], ["H", 0.5, 0.8333, 0.253], ["H", 0.5, 0.3333, 0.253], ["H", 0.6667, 0.6667, 0.253], ["H", 0.8333, 0.0, 0.253], ["H", 0.6667, 0.1667, 0.253], ["H", 0.8333, 0.5, 0.253], ["H", 0.0, 0.8333, 0.253], ["H", 0.0, 0.3333, 0.253], ["O", 0.1448, 0.0117, 0.9177], ["Ta", 0.1919, 0.1836, 0.9368], ["O", 0.1408, 0.3087, 0.964], ["O", 0.6758, 0.5284, 0.6731], ["Ta", 0.5382, 0.9334, 0.9357], ["O", 0.8587, 0.6967, 0.9642], ["O", 0.4962, 0.5152, 0.9624], ["Ta", 0.2075, 0.704, 0.7404], ["O", 0.6778, 0.837, 0.6225], ["O", 0.0239, 0.9973, 0.6235], ["O", 0.4198, 0.4491, 0.7822], ["O", 0.7822, 0.995, 0.7398], ["Si", 0.3744, 0.5699, 0.7867], ["O", 0.9507, 0.5733, 0.8427], ["O", 0.318, 0.5736, 0.8198], ["O", 0.533, 0.6786, 0.6706], ["O", 0.0152, 0.713, 0.7689], ["Ta", 0.4464, 0.7983, 0.8259], ["O", 0.7276, 0.6601, 0.7745], ["O", 0.3409, 0.6542, 0.6253], ["O", 0.5999, 0.7363, 0.7266], ["O", 0.0194, 0.0016, 0.9638], ["Ta", 0.0104, 0.1175, 0.736], ["Ta", 0.6982, 0.795, 0.8867], ["O", 0.4871, 0.0044, 0.9685], ["O", 0.0144, 0.4028, 0.8081], ["O", 0.7386, 0.0213, 0.6858], ["Ta", 0.731, 0.8496, 0.769], ["O", 0.6861, 0.3654, 0.6231], ["O", 0.7723, 0.9823, 0.7992], ["O", 0.1675, 0.9967, 0.8067], ["Ta", 0.6866, 0.3184, 0.9208], ["O", 0.5434, 0.4342, 0.7348], ["O", 0.3419, 0.3503, 0.919], ["O", 0.489, 0.9566, 0.6834], ["O", 0.3909, 0.4278, 0.6863], ["Ta", 0.5851, 0.9133, 0.7132], ["O", 0.5587, 0.0108, 0.7463], ["O", 0.5234, 0.7357, 0.7896], ["O", 0.0543, 0.2767, 0.7116], ["O", 0.9693, 0.4964, 0.6253], ["Si", 0.4699, 0.0255, 0.7732], ["O", 0.0493, 0.2103, 0.913], ["O", 0.613, 0.4452, 0.9197], ["O", 0.0711, 0.5298, 0.7231], ["O", 0.2644, 0.5945, 0.7672], ["O", 0.3693, 0.762, 0.72], ["Ta", 0.9941, 0.8295, 0.9359], ["Ta", 0.9995, 0.814, 0.6939], ["O", 0.2994, 0.9029, 0.7663], ["Ta", 0.6973, 0.7045, 0.6464], ["O", 0.5388, 0.6347, 0.9082], ["Ta", 0.1086, 0.535, 0.8374], ["Ta", 0.1901, 0.6736, 0.9379], ["O", 0.2072, 0.3604, 0.6258], ["O", 0.1817, 0.1197, 0.7504], ["O", 0.8436, 0.7954, 0.9111], ["O", 0.6627, 0.9222, 0.9083], ["Ta", 0.3372, 0.5121, 0.6518], ["O", 0.659, 0.3177, 0.9628], ["Ta", 0.9314, 0.1795, 0.8729], ["Si", 0.0582, 0.4191, 0.6976], ["O", 0.9333, 0.915, 0.7671], ["Ta", 0.7498, 0.5013, 0.8489], ["O", 0.7657, 0.457, 0.7634], ["Ta", 0.5705, 0.3955, 0.7751], ["Si", 0.1649, 0.991, 0.6367], ["O", 0.8016, 0.1517, 0.6267], ["Ta", 0.9841, 0.3324, 0.9351], ["O", 0.4946, 0.191, 0.7748], ["O", 0.0443, 0.5067, 0.9668], ["O", 0.8176, 0.6572, 0.6223], ["O", 0.9847, 0.9717, 0.711], ["O", 0.1658, 0.8506, 0.6226], ["O", 0.0473, 0.1811, 0.8356], ["O", 0.0621, 0.7196, 0.9167], ["O", 0.8514, 0.1995, 0.9641], ["O", 0.36, 0.8111, 0.9178], ["O", 0.6404, 0.8671, 0.9635], ["Ta", 0.5678, 0.5532, 0.7034], ["O", 0.5059, 0.5225, 0.6247], ["O", 0.1544, 0.8173, 0.9654], ["O", 0.318, 0.1765, 0.9654], ["O", 0.1495, 0.962, 0.6702], ["O", 0.5705, 0.112, 0.9192], ["O", 0.8598, 0.9812, 0.8717], ["O", 0.6651, 0.2544, 0.6698], ["O", 0.9977, 0.2068, 0.7715], ["Ta", 0.1307, 0.9434, 0.7714], ["O", 0.198, 0.5072, 0.6767], ["O", 0.1567, 0.5035, 0.9201], ["O", 0.5105, 0.0094, 0.6249], ["O", 0.499, 0.9731, 0.8046], ["O", 0.139, 0.8205, 0.7207], ["O", 0.8133, 0.188, 0.8432], ["O", 0.9542, 0.6436, 0.6723], ["O", 0.081, 0.4098, 0.8657], ["O", 0.9198, 0.3794, 0.6784], ["O", 0.3343, 0.6921, 0.9665], ["Si", 0.4968, 0.4932, 0.9277], ["O", 0.8376, 0.8167, 0.6713], ["O", 0.6338, 0.4239, 0.8158], ["Ta", 0.6458, 0.0845, 0.6572], ["Ta", 0.8258, 0.4571, 0.6551], ["O", 0.8372, 0.6716, 0.7233], ["O", 0.8387, 0.2291, 0.9028], ["O", 0.3083, 0.1382, 0.6246], ["O", 0.7195, 0.649, 0.8606], ["Si", 0.8483, 0.6314, 0.7565], ["O", 0.2667, 0.7483, 0.842], ["Ta", 0.9259, 0.1868, 0.8093], ["O", 0.5685, 0.8112, 0.8539], ["O", 0.8823, 0.4396, 0.9269], ["O", 0.6952, 0.3635, 0.8765]]}, "structure_after_r2scan": {"lattice_angstrom": [[9.228, 5.328, 0.0], [-9.228, 5.328, 0.0], [0.0, 0.0, 46.522]], "sites_fractional": [["Si", 0.9947, 0.4963, 0.5903], ["Si", 0.1664, 0.8314, 0.5877], ["Si", 0.0019, 0.9983, 0.5886], ["Si", 0.1722, 0.3341, 0.59], ["Si", 0.3347, 0.6643, 0.5902], ["Si", 0.331, 0.1614, 0.5896], ["Si", 0.5007, 0.5007, 0.589], ["Si", 0.6679, 0.8333, 0.5879], ["Si", 0.5006, 0.0001, 0.5896], ["Si", 0.6689, 0.3362, 0.5889], ["Si", 0.833, 0.6641, 0.5867], ["Si", 0.8283, 0.1627, 0.5914], ["C", 0.166, 0.6628, 0.5772], ["C", 0.3346, 0.9985, 0.5751], ["C", 0.1675, 0.1669, 0.5757], ["C", 0.3346, 0.5, 0.5754], ["C", 0.4996, 0.8323, 0.5763], ["C", 0.4981, 0.3314, 0.577], ["C", 0.666, 0.6657, 0.5747], ["C", 0.835, 0.0007, 0.5764], ["C", 0.6668, 0.1673, 0.576], ["C", 0.8343, 0.4993, 0.5743], ["C", 0.9995, 0.8315, 0.5744], ["C", 0.0001, 0.3303, 0.5782], ["Si", 0.1664, 0.6655, 0.5355], ["Si", 0.334, 0.0001, 0.5349], ["Si", 0.1669, 0.167, 0.5351], ["Si", 0.3336, 0.5, 0.535], ["Si", 0.4995, 0.8329, 0.5353], ["Si", 0.4991, 0.3325, 0.5354], ["Si", 0.666, 0.6663, 0.5345], ["Si", 0.8339, 0.0007, 0.5353], ["Si", 0.6668, 0.1668, 0.5354], ["Si", 0.8338, 0.4997, 0.5345], ["Si", 0.9997, 0.833, 0.5345], ["Si", 0.9997, 0.3323, 0.5361], ["C", 0.1667, 0.5, 0.5215], ["C", 0.3333, 0.8333, 0.5215], ["C", 0.1667, 1.0, 0.5215], ["C", 0.3333, 0.3333, 0.5215], ["C", 0.5, 0.6667, 0.5215], ["C", 0.5, 0.1667, 0.5215], ["C", 0.6667, 0.5, 0.5215], ["C", 0.8333, 0.8333, 0.5215], ["C", 0.6667, 1.0, 0.5215], ["C", 0.8333, 0.3333, 0.5215], ["C", 0.0, 0.6667, 0.5215], ["C", 0.0, 0.1667, 0.5215], ["Si", 0.1667, 0.5, 0.4808], ["Si", 0.3333, 0.8333, 0.4808], ["Si", 0.1667, 1.0, 0.4808], ["Si", 0.3333, 0.3333, 0.4808], ["Si", 0.5, 0.6667, 0.4808], ["Si", 0.5, 0.1667, 0.4808], ["Si", 0.6667, 0.5, 0.4808], ["Si", 0.8333, 0.8333, 0.4808], ["Si", 0.6667, 1.0, 0.4808], ["Si", 0.8333, 0.3333, 0.4808], ["Si", 0.0, 0.6667, 0.4808], ["Si", 0.0, 0.1667, 0.4808], ["C", 0.1667, 0.6667, 0.4673], ["C", 0.3333, 0.0, 0.4673], ["C", 0.1667, 0.1667, 0.4673], ["C", 0.3333, 0.5, 0.4673], ["C", 0.5, 0.8333, 0.4673], ["C", 0.5, 0.3333, 0.4673], ["C", 0.6667, 0.6667, 0.4673], ["C", 0.8333, 0.0, 0.4673], ["C", 0.6667, 0.1667, 0.4673], ["C", 0.8333, 0.5, 0.4673], ["C", 0.0, 0.8333, 0.4673], ["C", 0.0, 0.3333, 0.4673], ["Si", 0.1667, 0.6667, 0.4267], ["Si", 0.3333, 0.0, 0.4267], ["Si", 0.1667, 0.1667, 0.4267], ["Si", 0.3333, 0.5, 0.4267], ["Si", 0.5, 0.8333, 0.4267], ["Si", 0.5, 0.3333, 0.4267], ["Si", 0.6667, 0.6667, 0.4267], ["Si", 0.8333, 0.0, 0.4267], ["Si", 0.6667, 0.1667, 0.4267], ["Si", 0.8333, 0.5, 0.4267], ["Si", 0.0, 0.8333, 0.4267], ["Si", 0.0, 0.3333, 0.4267], ["C", 1.0, 0.5, 0.4133], ["C", 0.1667, 0.8333, 0.4133], ["C", 0.0, 0.0, 0.4133], ["C", 0.1667, 0.3333, 0.4133], ["C", 0.3333, 0.6667, 0.4133], ["C", 0.3333, 0.1667, 0.4133], ["C", 0.5, 0.5, 0.4133], ["C", 0.6667, 0.8333, 0.4133], ["C", 0.5, 1.0, 0.4133], ["C", 0.6667, 0.3333, 0.4133], ["C", 0.8333, 0.6667, 0.4133], ["C", 0.8333, 0.1667, 0.4133], ["Si", 1.0, 0.5, 0.3726], ["Si", 0.1667, 0.8333, 0.3726], ["Si", 0.0, 0.0, 0.3726], ["Si", 0.1667, 0.3333, 0.3726], ["Si", 0.3333, 0.6667, 0.3726], ["Si", 0.3333, 0.1667, 0.3726], ["Si", 0.5, 0.5, 0.3726], ["Si", 0.6667, 0.8333, 0.3726], ["Si", 0.5, 1.0, 0.3726], ["Si", 0.6667, 0.3333, 0.3726], ["Si", 0.8333, 0.6667, 0.3726], ["Si", 0.8333, 0.1667, 0.3726], ["C", 0.1667, 0.6667, 0.359], ["C", 0.3333, 0.0, 0.359], ["C", 0.1667, 0.1667, 0.359], ["C", 0.3333, 0.5, 0.359], ["C", 0.5, 0.8333, 0.359], ["C", 0.5, 0.3333, 0.359], ["C", 0.6667, 0.6667, 0.359], ["C", 0.8333, 0.0, 0.359], ["C", 0.6667, 0.1667, 0.359], ["C", 0.8333, 0.5, 0.359], ["C", 0.0, 0.8333, 0.359], ["C", 0.0, 0.3333, 0.359], ["H", 0.1667, 0.6667, 0.336], ["H", 0.3333, 0.0, 0.336], ["H", 0.1667, 0.1667, 0.336], ["H", 0.3333, 0.5, 0.336], ["H", 0.5, 0.8333, 0.336], ["H", 0.5, 0.3333, 0.336], ["H", 0.6667, 0.6667, 0.336], ["H", 0.8333, 0.0, 0.336], ["H", 0.6667, 0.1667, 0.336], ["H", 0.8333, 0.5, 0.336], ["H", 0.0, 0.8333, 0.336], ["H", 0.0, 0.3333, 0.336], ["Si", 0.0055, 0.501, 0.0011], ["Si", 0.1648, 0.8314, 0.0009], ["Si", 0.0011, 0.9991, 0.9999], ["Si", 0.1617, 0.3294, 0.9999], ["Si", 0.3341, 0.6714, 0.0011], ["Si", 0.3321, 0.1678, 0.0007], ["Si", 0.4994, 0.5017, 0.9978], ["Si", 0.6613, 0.8391, 0.9981], ["Si", 0.4971, 0.0004, 0.0027], ["Si", 0.6647, 0.3293, 0.9977], ["Si", 0.8349, 0.6698, 0.9994], ["Si", 0.8343, 0.1703, 0.9997], ["C", 0.1673, 0.6682, 0.0148], ["C", 0.3298, 0.0007, 0.014], ["C", 0.1652, 0.1665, 0.0139], ["C", 0.3316, 0.4994, 0.0118], ["C", 0.499, 0.8344, 0.015], ["C", 0.5012, 0.3357, 0.0121], ["C", 0.6654, 0.6698, 0.0112], ["C", 0.8337, 0.0013, 0.0118], ["C", 0.6673, 0.1675, 0.0136], ["C", 0.8333, 0.4995, 0.0115], ["C", 0.9997, 0.8339, 0.014], ["C", 0.9996, 0.333, 0.0143], ["Si", 0.1668, 0.6671, 0.0547], ["Si", 0.3321, 0.9999, 0.0544], ["Si", 0.1661, 0.1665, 0.0542], ["Si", 0.3329, 0.4995, 0.0535], ["Si", 0.5001, 0.8332, 0.0546], ["Si", 0.5007, 0.3341, 0.0534], ["Si", 0.6662, 0.6674, 0.0531], ["Si", 0.8332, 1.0, 0.0534], ["Si", 0.6673, 0.1672, 0.054], ["Si", 0.8329, 0.4995, 0.0533], ["Si", 1.0, 0.8335, 0.0542], ["Si", 0.9999, 0.3329, 0.0544], ["C", 0.1667, 0.5, 0.0675], ["C", 0.3333, 0.8333, 0.0675], ["C", 0.1667, 1.0, 0.0675], ["C", 0.3333, 0.3333, 0.0675], ["C", 0.5, 0.6667, 0.0675], ["C", 0.5, 0.1667, 0.0675], ["C", 0.6667, 0.5, 0.0675], ["C", 0.8333, 0.8333, 0.0675], ["C", 0.6667, 1.0, 0.0675], ["C", 0.8333, 0.3333, 0.0675], ["C", 0.0, 0.6667, 0.0675], ["C", 0.0, 0.1667, 0.0675], ["Si", 0.1667, 0.5, 0.1082], ["Si", 0.3333, 0.8333, 0.1082], ["Si", 0.1667, 1.0, 0.1082], ["Si", 0.3333, 0.3333, 0.1082], ["Si", 0.5, 0.6667, 0.1082], ["Si", 0.5, 0.1667, 0.1082], ["Si", 0.6667, 0.5, 0.1082], ["Si", 0.8333, 0.8333, 0.1082], ["Si", 0.6667, 1.0, 0.1082], ["Si", 0.8333, 0.3333, 0.1082], ["Si", 0.0, 0.6667, 0.1082], ["Si", 0.0, 0.1667, 0.1082], ["C", 0.1667, 0.6667, 0.1218], ["C", 0.3333, 0.0, 0.1218], ["C", 0.1667, 0.1667, 0.1218], ["C", 0.3333, 0.5, 0.1218], ["C", 0.5, 0.8333, 0.1218], ["C", 0.5, 0.3333, 0.1218], ["C", 0.6667, 0.6667, 0.1218], ["C", 0.8333, 0.0, 0.1218], ["C", 0.6667, 0.1667, 0.1218], ["C", 0.8333, 0.5, 0.1218], ["C", 0.0, 0.8333, 0.1218], ["C", 0.0, 0.3333, 0.1218], ["Si", 0.1667, 0.6667, 0.1624], ["Si", 0.3333, 0.0, 0.1624], ["Si", 0.1667, 0.1667, 0.1624], ["Si", 0.3333, 0.5, 0.1624], ["Si", 0.5, 0.8333, 0.1624], ["Si", 0.5, 0.3333, 0.1624], ["Si", 0.6667, 0.6667, 0.1624], ["Si", 0.8333, 0.0, 0.1624], ["Si", 0.6667, 0.1667, 0.1624], ["Si", 0.8333, 0.5, 0.1624], ["Si", 0.0, 0.8333, 0.1624], ["Si", 0.0, 0.3333, 0.1624], ["C", 1.0, 0.5, 0.1758], ["C", 0.1667, 0.8333, 0.1758], ["C", 0.0, 0.0, 0.1758], ["C", 0.1667, 0.3333, 0.1758], ["C", 0.3333, 0.6667, 0.1758], ["C", 0.3333, 0.1667, 0.1758], ["C", 0.5, 0.5, 0.1758], ["C", 0.6667, 0.8333, 0.1758], ["C", 0.5, 1.0, 0.1758], ["C", 0.6667, 0.3333, 0.1758], ["C", 0.8333, 0.6667, 0.1758], ["C", 0.8333, 0.1667, 0.1758], ["Si", 1.0, 0.5, 0.2165], ["Si", 0.1667, 0.8333, 0.2165], ["Si", 0.0, 0.0, 0.2165], ["Si", 0.1667, 0.3333, 0.2165], ["Si", 0.3333, 0.6667, 0.2165], ["Si", 0.3333, 0.1667, 0.2165], ["Si", 0.5, 0.5, 0.2165], ["Si", 0.6667, 0.8333, 0.2165], ["Si", 0.5, 1.0, 0.2165], ["Si", 0.6667, 0.3333, 0.2165], ["Si", 0.8333, 0.6667, 0.2165], ["Si", 0.8333, 0.1667, 0.2165], ["C", 0.1667, 0.6667, 0.23], ["C", 0.3333, 0.0, 0.23], ["C", 0.1667, 0.1667, 0.23], ["C", 0.3333, 0.5, 0.23], ["C", 0.5, 0.8333, 0.23], ["C", 0.5, 0.3333, 0.23], ["C", 0.6667, 0.6667, 0.23], ["C", 0.8333, 0.0, 0.23], ["C", 0.6667, 0.1667, 0.23], ["C", 0.8333, 0.5, 0.23], ["C", 0.0, 0.8333, 0.23], ["C", 0.0, 0.3333, 0.23], ["H", 0.1667, 0.6667, 0.253], ["H", 0.3333, 0.0, 0.253], ["H", 0.1667, 0.1667, 0.253], ["H", 0.3333, 0.5, 0.253], ["H", 0.5, 0.8333, 0.253], ["H", 0.5, 0.3333, 0.253], ["H", 0.6667, 0.6667, 0.253], ["H", 0.8333, 0.0, 0.253], ["H", 0.6667, 0.1667, 0.253], ["H", 0.8333, 0.5, 0.253], ["H", 0.0, 0.8333, 0.253], ["H", 0.0, 0.3333, 0.253], ["O", 0.1424, 0.0026, 0.918], ["Ta", 0.1896, 0.1735, 0.9375], ["O", 0.1382, 0.3013, 0.9641], ["O", 0.6735, 0.5142, 0.6724], ["Ta", 0.5312, 0.917, 0.9365], ["O", 0.8552, 0.6908, 0.9646], ["O", 0.4961, 0.5066, 0.9625], ["Ta", 0.2067, 0.6799, 0.7393], ["O", 0.6772, 0.8315, 0.6234], ["O", 0.0227, 0.9934, 0.6236], ["O", 0.4201, 0.4253, 0.7817], ["O", 0.7835, 0.9692, 0.7393], ["Si", 0.3745, 0.5461, 0.7861], ["O", 0.9462, 0.5487, 0.8425], ["O", 0.3175, 0.5511, 0.819], ["O", 0.5332, 0.6693, 0.6719], ["O", 0.0162, 0.6908, 0.7679], ["Ta", 0.446, 0.7749, 0.8247], ["O", 0.7282, 0.6356, 0.7737], ["O", 0.339, 0.6484, 0.6257], ["O", 0.5986, 0.7112, 0.7269], ["O", 0.0183, 0.9961, 0.964], ["Ta", 0.0112, 0.0976, 0.7368], ["Ta", 0.6923, 0.7777, 0.8868], ["O", 0.4838, 0.9965, 0.9683], ["O", 0.014, 0.3805, 0.8078], ["O", 0.7379, 0.0035, 0.6852], ["Ta", 0.7316, 0.8266, 0.7687], ["O", 0.6842, 0.3602, 0.6233], ["O", 0.7681, 0.9585, 0.7992], ["O", 0.1701, 0.967, 0.8071], ["Ta", 0.6824, 0.3039, 0.921], ["O", 0.5426, 0.4119, 0.7341], ["O", 0.3386, 0.3391, 0.9193], ["O", 0.4865, 0.9312, 0.682], ["O", 0.3884, 0.4117, 0.6846], ["Ta", 0.583, 0.8861, 0.7109], ["O", 0.5576, 0.9832, 0.7446], ["O", 0.5241, 0.7111, 0.7892], ["O", 0.0517, 0.2535, 0.7115], ["O", 0.9685, 0.485, 0.6252], ["Si", 0.4696, 0.0009, 0.7712], ["O", 0.0477, 0.2011, 0.9131], ["O", 0.6094, 0.4313, 0.9194], ["O", 0.0658, 0.5037, 0.7232], ["O", 0.2657, 0.5733, 0.7665], ["O", 0.3655, 0.7322, 0.7184], ["Ta", 0.9911, 0.8214, 0.9364], ["Ta", 0.0018, 0.7964, 0.6932], ["O", 0.2984, 0.8814, 0.7642], ["Ta", 0.698, 0.6966, 0.6466], ["O", 0.5344, 0.6194, 0.9083], ["Ta", 0.1061, 0.5147, 0.8369], ["Ta", 0.1856, 0.6662, 0.9379], ["O", 0.2074, 0.3531, 0.6254], ["O", 0.1831, 0.102, 0.7522], ["O", 0.8386, 0.7859, 0.9121], ["O", 0.6505, 0.9018, 0.9078], ["Ta", 0.335, 0.5032, 0.651], ["O", 0.6565, 0.3087, 0.963], ["Ta", 0.9306, 0.1647, 0.8736], ["Si", 0.0534, 0.3948, 0.6973], ["O", 0.9331, 0.8927, 0.7686], ["Ta", 0.7462, 0.4832, 0.8487], ["O", 0.7662, 0.4335, 0.7623], ["Ta", 0.572, 0.3725, 0.7744], ["Si", 0.1631, 0.9859, 0.6365], ["O", 0.8011, 0.146, 0.6265], ["Ta", 0.9829, 0.3235, 0.9352], ["O", 0.4973, 0.1671, 0.7733], ["O", 0.0439, 0.5021, 0.9667], ["O", 0.8187, 0.6565, 0.622], ["O", 0.9906, 0.9487, 0.7133], ["O", 0.164, 0.846, 0.6224], ["O", 0.0417, 0.1561, 0.8357], ["O", 0.0542, 0.7075, 0.917], ["O", 0.8502, 0.194, 0.9643], ["O", 0.353, 0.8021, 0.9173], ["O", 0.6409, 0.8601, 0.9638], ["Ta", 0.5625, 0.5306, 0.7028], ["O", 0.5066, 0.5186, 0.6249], ["O", 0.1515, 0.8112, 0.9653], ["O", 0.3175, 0.1707, 0.9657], ["O", 0.1458, 0.9519, 0.67], ["O", 0.57, 0.0981, 0.9197], ["O", 0.856, 0.9664, 0.8728], ["O", 0.6585, 0.2353, 0.6693], ["O", 0.9909, 0.1824, 0.7717], ["Ta", 0.1304, 0.9212, 0.7716], ["O", 0.1928, 0.4868, 0.6767], ["O", 0.1535, 0.4955, 0.9202], ["O", 0.5072, 0.0016, 0.6246], ["O", 0.4967, 0.9474, 0.8025], ["O", 0.1411, 0.7953, 0.7186], ["O", 0.8105, 0.1696, 0.8433], ["O", 0.9511, 0.6246, 0.6714], ["O", 0.0829, 0.3914, 0.8654], ["O", 0.9141, 0.3548, 0.6782], ["O", 0.3369, 0.6922, 0.9661], ["Si", 0.4942, 0.4795, 0.9281], ["O", 0.8367, 0.8025, 0.6724], ["O", 0.6347, 0.4045, 0.8149], ["Ta", 0.6444, 0.0689, 0.6562], ["Ta", 0.8247, 0.4386, 0.6547], ["O", 0.841, 0.6516, 0.7225], ["O", 0.8368, 0.2168, 0.9027], ["O", 0.3064, 0.1334, 0.6247], ["O", 0.7205, 0.633, 0.8612], ["Si", 0.8493, 0.6085, 0.7554], ["O", 0.265, 0.7252, 0.8403], ["Ta", 0.92, 0.163, 0.8099], ["O", 0.5668, 0.7886, 0.8533], ["O", 0.878, 0.4265, 0.9269], ["O", 0.6898, 0.3463, 0.8765]]}, "definitions": "The barrier for holes is the channel's valence edge less the insulator's, and that for electrons is the insulator's conduction edge less the channel's. By our own rule, the glass's valence edge passes over one filled level for every 20 anions, which in oxides usually puts it 0.2 to 0.7 eV under the highest, and with nitrogen can put it further. Its conduction edge passes over up to as many empty levels that are spread over fewer than ten atoms.", "run_times": ["r²SCAN and HSE06 on the channel's crystal (8 atoms): 8 s on 16 vCPUs (Intel Xeon).", "melt, quench and vibrations of the glass with PET-MAD, 6 runs (102 atoms): 1,055 to 2,287 s each on 4 vCPUs (AMD EPYC, Intel Xeon).", "r²SCAN relaxation of the glass in the DFT code, 6 runs (102 atoms): 179 to 364 s each on 16 vCPUs (AMD EPYC, Intel Xeon).", "levels of the glass in the DFT code, once with HSE06 and twice with dielectric-dependent PBE0, 6 runs (102 atoms): 189 to 661 s each on 16 vCPUs (AMD EPYC, Intel Xeon).", "melt and quench of the insulator on the channel with PET-MAD, 10 runs (282 atoms): 726 to 1,433 s each on 16 vCPUs (AMD EPYC, Intel Xeon).", "r²SCAN relaxation of the stack in the DFT code, 10 runs (378 atoms): 248 to 568 s each on 16 vCPUs (AMD EPYC, Intel Xeon)."]}